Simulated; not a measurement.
{"formula": "Sr2CuFeO6", "space_group": "Fm-3m", "property": "band gap", "method": {"name": "HSE06, without phonons or spin–orbit coupling", "program": "dft", "known_error": "In our tests on 44 magnetic insulators of 3d metals, HSE06 missed the measured gap, mostly an edge of absorption, by 0.7 eV on average, and was usually too wide."}, "notes": ["Whether the gap is direct is judged in the zone of the magnetic cell, which is twice as large as the crystal's primitive cell and folds its bands.", "HSE06 can hold up moments and open a false gap in a compound that is really a metal, as many with one d electron or a mixed valence are.", "The remaining notes are on the crystal's structure and ground state.", "r²SCAN+U can choose the wrong magnetic order, or give one to a crystal that really has none."], "caution": "The crystal's structure or ground state is in some doubt; see the notes after the results.", "values": {"band_gap_eV": 0.09, "gap_type": "indirect", "least_direct_gap_eV": 0.22, "sizes_of_the_largest_moments_within_atomic_spheres_μB": {"Fe": 3.39, "O": 0.14}}, "structure": {"cell": {"a": 7.671}, "sites": [["Sr", "8c", 0.25, 0.25, 0.25], ["Cu", "4a", 0, 0, 0], ["Fe", "4b", 0.5, 0.5, 0.5], ["O", "24e", 0.2514, 0, 0]], "relaxed_in": "r²SCAN+U (U = 2.5 eV on Fe)", "starting_structure": "a calculated one from the Alexandria database"}, "ground_state": {"method": "r²SCAN+U", "program": "dft", "energy_above_hull_meV_per_atom": 75, "band_gap_eV": 0.0, "magnetic_order": "antiferromagnetic"}, "notes_on_the_results": {"notes": ["The remaining notes are on the crystal's structure and ground state.", "The crystal's relaxation began in space group I4/m with 10 atoms in the primitive cell, and ended within 0.03 Å of the higher symmetry of space group Fm-3m.", "The crystal comes out as a metal with its U, which suits insulators: a U favours moments, and an order of charges or orbitals that would open a gap can be missed."]}, "run_times": {"this_property": ["HSE06 single point with band energies, 7 runs (20 atoms, 75 k-points, spin-polarised): from 3.1 min to 8.3 min (both of those: bands at 15 k-points) on 16 vCPUs (Intel Xeon), summing to 31 min.", "PBEsol+U single point, 6 runs (20 atoms, 12 k-points, spin-polarised): 12 to 19 s each on 4 vCPUs (Intel Xeon), summing to 88 s.", "PBEsol+U search for the lowest filling of the orbitals (20 atoms, 12 k-points, spin-polarised, light settings): 60 s on 4 vCPUs (Intel Xeon).", "Together these used 8.5 vCPU-hours."]}}